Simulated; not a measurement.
{"formula": "Cu2CdGeTe3S", "space_group": "Cm", "property": "point defect", "of": {"defect": "Cd vacancy"}, "method": {"name": "r²SCAN+rVV10 supercell at one k-point, searched from several starting structures in PBEsol, corrected for its size, and set against HSE06's band edges", "program": "VASP 6.6.1, with our DFT code for the band edges and the permittivity, and pydefect 0.10.1 for the correction", "known_error": "This sort of defect wasn't checked systematically, but donors' levels deeper than 0.1 eV were 0.4 eV from measured ones on average, and anion vacancies' 0.6 eV; formation energies were 0.5 eV off for Schottky and Frenkel pairs, nearly all in halides, and a like calculation of neutral oxygen vacancies was 0.8 eV off."}, "notes": ["At a charge of 0 or above, the vacancy's holes can bond the anions around it in many ways. So further starting structures brought those anions together, or moved one towards the empty site. The most promising new structures, if any, were also relaxed in r²SCAN+rVV10, and count where it finds them clearly lower. A still lower one isn't ruled out.", "The remaining notes are on the crystal's structure and ground state.", "The ground state's two gaps alone don't show whether spin–orbit coupling has inverted the bands.", "r²SCAN+rVV10 puts Cu's and Ag's filled d levels too high, so such a compound's gap is typically 0.6 to 1.1 eV too narrow, and can close."], "caution": "Some of these results are doubtful; see the notes after them.", "values": {"host_band_gap_eV": 0.76, "stable_charges": [0, -1, -2], "transition_levels": [{"charges": "0/-1", "above_valence_band_eV": 0.03, "below_conduction_band_eV": 0.73, "kind": "shallow acceptor"}, {"charges": "-1/-2", "above_valence_band_eV": 0.11, "below_conduction_band_eV": 0.65, "kind": "shallow acceptor"}], "formation_energy_with_fermi_level_at_valence_band_top_eV": {"0": 1.21, "-1": 1.24, "-2": 1.35}, "formation_energy_with_fermi_level_in_mid_gap_eV": 0.59, "growth_for_these_energies": {"favours_the_defect": "most", "chemical_potentials_from_elements_at_0_K_eV": {"Cd": -1.03}, "in_equilibrium_with": ["the phases into which the crystal would decompose, in its place", "elemental Te", "solid CdTe from the Materials Project"]}, "opposite_growth": {"chemical_potentials_from_elements_at_0_K_eV": {"Cd": -0.9}, "in_equilibrium_with": ["the phases into which the crystal would decompose, in its place", "elemental Ge", "solid CdTe from the Materials Project", "solid GeTe from Alexandria"], "adds_to_formation_energy_eV": 0.14}}, "structure": {"cell": {"a": 8.445, "b": 8.477, "c": 7.086, "beta": 125.56}, "sites": [["Cu", "4b", 0, 0.2242, 0], ["Cd", "2a", 0.4713, 0, 0.4572], ["Ge", "2a", 0.0076, 0, 0.4664], ["Te", "2a", 0.6253, 0, 0.1921], ["Te", "4b", 0.1309, 0.2377, 0.7524], ["S", "2a", 0.0962, 0, 0.2144]], "relaxed_in": "r²SCAN+rVV10", "starting_structure": "a calculated one from the Open Quantum Materials Database"}, "ground_state": {"method": "r²SCAN+rVV10", "program": "our DFT code", "energy_above_hull_meV_per_atom": 34, "magnetic_order": "none"}, "notes_on_the_results": {"notes": ["Charges from +2 to −2 were calculated, in a supercell of 48 atoms whose images lie 11.0 Å apart. There, at one mean-value k-point, away from Γ, VASP relaxed 15 defect structures with PBEsol, and then, with r²SCAN+rVV10, the best at each charge that the defect held. A relaxation stops, often at its first step in the second functional, once it is predicted to gain under 4 meV more in the first or 8 meV in the second, and that gain is counted. One that runs out of steps may have up to 50 meV left. The size correction (after Kumagai and Oba) uses a static permittivity of 12.4 to 13.9 by axis, from our DFT code's perturbation theory with r²SCAN. That functional gives this crystal a direct gap of only 0.28 eV, so the permittivity is a rough one, from a coarse k-mesh that avoids the points of high symmetry.", "Aligned by the mean electrostatic potential, HSE06's valence-band top lies 0.43 eV below r²SCAN+rVV10's, and its conduction-band bottom 0.12 eV above r²SCAN+rVV10's, whose gap is 0.21 eV with the supercell's settings. These values leave out spin–orbit coupling, which narrows the ground state's gap by 0.08 eV. Unless it is said below, a deep level stays put while those edges move, so its depth changes by that edge's shift.", "The level (0/−1) is shallow: no deeper state of its hole was found by a search that began in PBEsol, and a hydrogen-like model with a calculated band mass of 0.34 free-electron masses binds it by roughly 0.026 eV. The level (−1/−2) is shallow: no deeper state of its hole was found by a search that began in PBEsol, and a hydrogen-like model with a calculated band mass of 0.34 free-electron masses binds it by roughly 0.11 eV.", "At a charge of −2, its nearest S (at first 2.58 Å away) moves about 0.05 Å inwards, and its 3 nearest Te (at first 2.80 to 2.84 Å away) move about 0.3 Å inwards.", "These energies put the crystal 34 meV per atom above its competing phases of other formulas, so it is taken as level with them, which narrows the chemical potentials' range or fixes them.", "With the Fermi level less than 0.08 eV below the conduction-band bottom its energy is below zero, so it would form until it had pushed the Fermi level back."]}, "run_times": {"this_property": ["Our DFT code, r²SCAN single point, 2 runs (8 atoms): 8 s (48 k-points) and 20 s (200 k-points) on 4 vCPUs (AMD EPYC).", "Our DFT code, r²SCAN single point with band energies (8 atoms, 120 k-points, bands at 172 k-points): 15 s on 16 vCPUs (AMD EPYC).", "Our DFT code, r²SCAN single point with band energies, 2 runs (8 atoms): 13 s (120 k-points, bands at 10 k-points) and 16 s (100 k-points, bands at 4 k-points) on 4 vCPUs.", "Our DFT code, HSE06 single point with band energies, 2 runs (8 atoms, 75 k-points): 62 s (bands at 3 k-points) and 2.4 min (bands at 5 k-points) on 16 vCPUs.", "Our DFT code, HSE06 single point (8 atoms, 75 k-points): 70 s on 16 vCPUs (AMD EPYC).", "Our DFT code, r²SCAN DFPT permittivity and Born charges with their ground state (8 atoms, 45 k-points): 10 min on 4 vCPUs (Intel Xeon 6975P-C).", "Our DFT code, r²SCAN DFPT Γ-point phonons with their ground state (8 atoms, 45 k-points): 47 min on 4 vCPUs (Intel Xeon 6975P-C).", "pydefect, finite-size charge corrections, 7 runs: 2 to 3 s each on 4 vCPUs (AMD EPYC), summing to 15 s.", "Its runs, timed or not, include those on the perfect crystal, and any on an element, but not those behind its hull of competing phases."]}}